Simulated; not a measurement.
{"formula": "Rb2NpBr4F2", "space_group": "C2/m", "property": "relaxed structure and formation energy", "method": {"name": "r²SCAN+U (U = 1 eV on Np)", "program": "dft", "known_error": "On 18 oxides and halides of Np and Pu in our tests, each left out of the fit of its elements' energies, it missed measured formation enthalpies by 0.04 eV per atom on average, but, partly against estimated enthalpies, it put some halides 0.05 to 0.27 too low."}, "notes": ["A learned potential took the relaxation's first steps, and DFT finished it. No distortion of lower symmetry was looked for, except any that an order of spins or orbitals brings, so the crystal may be unstable against one.", "The values with spin–orbit coupling rest on a further run, with no atom moved and the spins started along c. All the others leave it out.", "The hull is built from a list of measured and predicted phases of these elements, in the same method. Most of those were relaxed by a learned potential and then loosely by DFT, which in a few left the potential's cell as it was.", "The energies of the metals with a U, and of O₂, F₂ and Cl₂, each have a shift that is fitted to measured formation enthalpies.", "In our tests on halides, partly against estimated enthalpies, the method favoured trivalent Np too much, by up to 0.25 eV per atom, which bears on the energy above the hull.", "The formation energy is relative to bcc Rb, Np's fitted energy, solid Br₂ and F₂'s fitted energy.", "Our list of phases has no other structure of this formula, so none was compared.", "The moments on neptunium are the spins alone, without the orbital moment, which opposes the spin and is usually as large or larger. The real moments on neptunium, and their order, may be quite different, or they may vanish.", "Neptunium has no stable isotope, so this crystal is radioactive.", "The formation energy isn't corrected for spin–orbit coupling.", "In our tests on NpO₂ and PuO₂, the gap in r²SCAN+U was 0.9 to 1.4 eV too narrow (against the measured gaps in McCleskey et al., J. Appl. Phys. 113, 013515, 2013).", "r²SCAN+U can choose the wrong magnetic order, or give one to a crystal that really has none."], "caution": "Some of these results are doubtful; see the notes after them.", "structure": {"cell": {"a": 12.059, "b": 7.988, "c": 5.932, "beta": 101.83}, "sites": [["Rb", "4i", 0.3294, 0, 0.6722], ["Np", "2a", 0, 0, 0], ["Br", "8j", 0.1044, 0.2565, 0.7934], ["F", "4i", 0.1388, 0, 0.2771]], "relaxed_in": "r²SCAN+U (U = 1 eV on Np)", "before_relaxation": {"source": "a calculated one from the Alexandria database", "space_group": "C2/m", "cell": {"a": 12.279, "b": 8.109, "c": 6.023, "beta": 101.15}, "sites": [["Rb", "4i", 0.3293, 0, 0.6766], ["Np", "2a", 0, 0, 0], ["Br", "8j", 0.1032, 0.2545, 0.7956], ["F", "4i", 0.1343, 0, 0.2696]]}}, "values": {"formation_energy_eV_per_atom": -2.444, "energy_above_hull_meV_per_atom": 33, "band_gap_eV": 1.98, "gap_is_direct": false, "least_direct_gap_eV": 2.09, "density_g_per_cm3": 4.55, "volume_Å3_per_atom": 31.07, "magnetic_order": "ferromagnetic", "kind_of_order_is_decided_in_this_method": false, "net_moment_μB_per_formula_unit": 3.0, "band_gap_with_spin_orbit_eV": 1.99, "dimensions_of_bonding": 3, "is_polar": false, "nearest_neighbours_Å": {"Np–F": 2.09, "Np–Br": 2.81, "Rb–F": 2.93}, "neighbours": {"Rb": "1 F at 2.93 Å and 8 Br at 3.59 to 3.78 Å", "Np": "2 F at 2.09 Å (180° apart) and 4 Br at 2.81 Å [NpF₂Br₄ octahedron, angles 87 to 93°]", "Br": "1 Np at 2.81 Å and 4 Rb at 3.59 to 3.78 Å", "F": "1 Np at 2.09 Å and 1 Rb at 2.93 Å"}, "lowest_mixture_of_other_formulas": [{"formula": "Rb2NpBr6", "space_group": "P4/mnc", "share_of_atoms": 0.538, "formation_energy_eV_per_atom": -1.866, "structure_is_by_analogy": true}, {"formula": "RbNp3F13", "space_group": "Pmc2_1", "share_of_atoms": 0.291, "formation_energy_eV_per_atom": -3.896, "structure_is_by_analogy": true}, {"formula": "RbBr", "space_group": "Fm-3m", "share_of_atoms": 0.171, "formation_energy_eV_per_atom": -1.989, "structure_is_from": "the Materials Project"}], "energy_above_that_mixture_meV_per_atom": 33}, "notes_on_the_results": {"notes": ["Another state ties with parallel spins, which are shown by convention.", "The lowest orders that were compared lie within 1 meV per magnetic atom of each other, so in this method the crystal would order only below about 10 K, if at all, unless other pairs of spins couple more strongly.", "The magnetic order is undecided, since the lowest states are too close to rank with confidence.", "The gap depends on the order: in r²SCAN+U and on the same k-points, another state, with opposed spins and no net moment, has a gap that is 0.19 eV wider.", "Occupations of the f shells' natural orbitals, out of 1 for each spin, with U = 1 eV on Np: Np, majority 1.00 × 3, 0.16, 0.13, 0.12, 0.00 and minority 0.12, 0.09, 0.08, 0.03 × 2, 0.02, 0.00. These 5f orbitals are found without spin–orbit coupling, which would mix them, so the real states are combinations of them.", "The electrons with a U may settle in several states, and this is the lowest that a search found in this cell.", "The band gap is indirect, from the zone-boundary point k = (0, 0, 0.5) to the zone-boundary point k = (0.5, 0.5, 0). Both edges of the gap belong to the majority spin. The least direct gap within one spin lies at the zone-boundary point k = (0, 0, 0.5). Here k is in the reciprocal axes of the conventional cell."]}, "run_times": {"relaxation_and_ground_state": ["The learned potential PET-OMat, first guess at the structure, which DFT may not use (9 atoms): 12 s on 4 vCPUs (AMD EPYC).", "r²SCAN+U single point, 12 runs: from 16 s (9 atoms, 24 k-points, light settings) to 63 s (9 atoms, 32 k-points, spin-polarised) on 4 vCPUs, summing to 6.2 min.", "r²SCAN+U single point, 5 runs (spin-polarised): from 6 s (18 atoms, 16 k-points, light settings) to 3.3 min (18 atoms, 90 k-points) on 16 vCPUs, summing to 4.2 min.", "r²SCAN+U search for the lowest filling of the orbitals, 2 runs (9 atoms, 9 k-points, spin-polarised, light settings): 24 to 30 s each on 4 vCPUs (Intel Xeon).", "r²SCAN+U relaxation (9 atoms, 32 k-points, spin-polarised, 7 steps): 85 s on 16 vCPUs (Intel Xeon).", "r²SCAN+U single point with band energies, 2 runs (9 atoms, 180 k-points, spin-polarised): 18 s (bands at 32 k-points) and 74 s (bands at 80 k-points) on 16 vCPUs.", "r²SCAN+U single point with band energies (9 atoms, 24 k-points, bands at 13 k-points, spin-polarised): 46 s on 4 vCPUs (Intel Xeon).", "r²SCAN+U+SOC single point with band energies (9 atoms, 24 k-points, bands at 13 k-points): 21 s on 16 vCPUs (AMD EPYC).", "Together these used 2.5 vCPU-hours."]}}